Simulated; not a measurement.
{"formula": "MgTeO4", "space_group": "P2/c", "property": "Bader charges", "method": {"name": "r²SCAN, with Bader's analysis of the density", "program": "our DFT code", "known_error": "In our tests on over 100 crystals, our DFT code's and VASP's mean charges of an element differed by 0.01 e in the median, and by about 0.3 e at most, in perchlorates, where our DFT code's match a calculation with all the electrons."}, "notes": ["Sites are numbered by element in the order of the structure's list, and are given only where an element's atoms differ by 0.05 e or more.", "A Bader charge is not an oxidation state: in a salt it's usually smaller, and in an alloy it also counts how the atoms share the space.", "Our own script averages the atoms' charges, and gives any maximum of the density on a bond between two like atoms of a non-metal or metalloid to those atoms.", "The values leave out spin–orbit coupling.", "The remaining notes are on the crystal's structure and ground state.", "The gap in r²SCAN is typically 20 to 30% too narrow, by our tests."], "values": {"mean_charges_e": {"Mg": 1.78, "Te": 3.43, "O": -1.3}, "charges_of_unlike_sites_e": {"O1": -1.34, "O2": -1.26}, "mean_basin_volumes_Å3": {"Mg": 4.7, "Te": 8.7, "O": 13.2}}, "structure": {"cell": {"a": 4.689, "b": 5.599, "c": 5.038, "beta": 93.11}, "sites": [["Mg", "2e", 0, 0.1526, 0.25], ["Te", "2f", 0.5, 0.6662, 0.25], ["O", "4g", 0.24, 0.1229, 0.5949], ["O", "4g", 0.2818, 0.395, 0.0665]], "relaxed_in": "r²SCAN", "starting_structure": "a calculated one from the Materials Project"}, "ground_state": {"method": "r²SCAN", "program": "our DFT code", "energy_above_hull_meV_per_atom": 0, "magnetic_order": "none"}, "run_times": {"this_property": ["Our DFT code, r²SCAN single point with Bader charges (12 atoms, 300 k-points): 14 s on 4 vCPUs (AMD EPYC)."]}}